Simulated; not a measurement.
{"formula": "Cs3KCl4", "space_group": "Cmmm", "property": "band gap", "method": {"name": "HSE06, without phonons or spin–orbit coupling, but for the values that name the coupling", "program": "dft"}, "notes": ["Coordinates of k are in the reciprocal axes of the conventional cell."], "structure": {"cell": {"a": 9.609, "b": 13.53, "c": 4.767}, "sites": [["Cs", "2a", 0, 0, 0], ["Cs", "4f", 0.25, 0.25, 0.5], ["K", "2b", 0.5, 0, 0], ["Cl", "4h", 0.2688, 0, 0.5], ["Cl", "4i", 0, 0.261, 0]], "relaxed_in": "r²SCAN+rVV10", "starting_structure": "a calculated one from the Alexandria database"}, "values": {"band_gap_eV": 6.13, "gap_type": "indirect", "valence_top_at": "zone-boundary point k = (0, 1, 0.5)", "conduction_bottom_at": "Γ", "least_direct_gap_eV": 6.2, "least_direct_gap_at": "Γ", "band_gap_with_spin_orbit_eV": 6.06}, "ground_state": {"method": "r²SCAN+rVV10", "program": "dft", "energy_above_hull_meV_per_atom": 47, "band_gap_eV": 5.32, "magnetic_order": "none"}, "notes_on_the_results": {"notes": ["The gap with spin–orbit coupling is HSE06's, less the 0.07 eV that the coupling takes from the gap in r²SCAN on this structure."], "on_the_method": {"known_error": "In our tests on 19 halides to which it gave over 6 eV, HSE06 was 2 eV narrower than the measured gap on average."}}, "run_times": {"this_property": ["HSE06 single point (8 atoms, 16 k-points): 11 s on 16 vCPUs (Intel Xeon).", "r²SCAN single point, 2 runs (8 atoms): 5 s (32 k-points) and 8 s (120 k-points) on 4 vCPUs (Intel Xeon).", "r²SCAN single point with band energies, 2 runs (8 atoms, 32 k-points): 9 s (bands at 65 k-points) and 12 s (bands at 19 k-points) on 4 vCPUs (Intel Xeon).", "r²SCAN+SOC single point with band energies (8 atoms, 32 k-points, with a search for the band edges over many further k-points): 10 s on 16 vCPUs (Intel Xeon).", "Together these used 7.9 vCPU-minutes.", "Of these, the runs added for a study of the band edges with spin–orbit coupling (methods run: r²SCAN, r²SCAN+SOC) used 4.9 vCPU-minutes.", "A calculation may also rest on runs that weren't added for it."]}}